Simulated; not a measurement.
{"formula": "ScRuIn2", "space_group": "Cmcm", "property": "plasma frequency and Fermi velocity", "method": {"name": "r²SCAN", "program": "The DFT code and BoltzTraP2 26.3.1", "known_error": "In our tests on 28 metals, its plasma frequencies missed the measured ones by 13% in the median and were mostly too high, most of all in the magnets Fe and FeSn, at 1.7 and 2.6 times the measured."}, "notes": ["BoltzTraP2 interpolated the bands from 238 irreducible k-points. The sums over the Fermi surface are at 300 K, without spin–orbit coupling. The plasma frequency is Drude's, unscreened. All electrons are taken to have one mean free path λ, which isn't calculated. Correlations that make electrons heavier are left out."], "structure": {"cell": {"a": 3.332, "b": 10.494, "c": 9.057}, "sites": [["Sc", "4c", 0, 0.063, 0.25], ["Ru", "4c", 0, 0.7623, 0.25], ["In", "8f", 0, 0.3635, 0.0379]], "relaxed_in": "r²SCAN", "starting_structure": "a calculated one from the Alexandria database"}, "values": {"plasma_frequency_eV": 3.63, "rms_fermi_velocity_1e5_m_per_s": 4.95, "resistivity_times_mean_free_path_1e-16_ohm_m2": 19.3, "lowest_plasma_frequency_eV": 3.29, "highest_plasma_frequency_eV": 3.83, "resistivity_times_mean_free_path_along_best_axis_1e-16_ohm_m2": 18.0, "resistivity_times_mean_free_path_along_worst_axis_1e-16_ohm_m2": 22.2}, "ground_state": {"method": "r²SCAN", "program": "dft", "energy_above_hull_meV_per_atom": 66, "magnetic_order": "none"}, "notes_on_the_results": {"notes": ["The plasma frequency is 3.83 eV along b, 3.75 along c and 3.29 along a, with a root mean square of 3.63. On their own k-mesh, these sums have 0.41 states per eV and atom at the Fermi level.", "The resistivity times λ is 18.0 × 10⁻¹⁶ Ω m² along b, 18.1 along c and 22.2 along a, with a harmonic mean of 19.3."]}, "run_times": {"this_property": ["r²SCAN single point with band energies (8 atoms, 288 k-points, bands at 96 k-points): 18 s on 4 vCPUs (AMD EPYC).", "r²SCAN single point with band energies, 2 runs (8 atoms, 288 k-points): 11 s (bands at 238 k-points) and 13 s (bands at 320 k-points) on 16 vCPUs (AMD EPYC).", "BoltzTraP2, band interpolation and Boltzmann transport, 2 runs (8 atoms, 5 bands): 5 s (96 irreducible k-points) and 5 s (238 irreducible k-points) on 4 vCPUs (AMD EPYC).", "Together these used 8.3 vCPU-minutes."]}}